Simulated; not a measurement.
{"formula": "CsRbGd2O4", "space_group": "P-6m2", "property": "relaxed structure and formation energy", "method": {"name": "r²SCAN", "program": "dft", "known_error": "On oxides and halides in our tests, it missed measured formation enthalpies by 0.07 eV per atom and volumes by 1% on average. Its competing phases and elements may have used any of our builds. Put on one zero, their energies agreed within 0.13 meV per atom in nine of ten, but about one magnetic run in fifty ended in another state."}, "notes": ["A learned potential took the relaxation's first steps, and DFT finished it. No distortion of lower symmetry was looked for, except any that an order of spins or orbitals brings, so the crystal may be unstable against one.", "The hull is built from a list of measured and predicted phases of these elements, in the same method. Most of those were relaxed by a learned potential and then loosely by DFT, which in a few left the potential's cell as it was.", "A label such as O1 counts that element's sites, in the structure's order.", "The formation energy is relative to bcc Cs, bcc Rb, ferromagnetic hcp Gd and O₂ molecules.", "Our list of phases has no other structure of this formula, so none was compared.", "Its gap is called direct or indirect in the zone of the magnetic cell, which is twice as large as the crystal's primitive cell and folds its bands.", "The gap in r²SCAN is typically 20 to 30% too narrow, by our tests.", "r²SCAN can choose the wrong magnetic order, or give one to a crystal that really has none."], "values": {"formation_energy_eV_per_atom": -2.836, "energy_above_hull_meV_per_atom": 1, "cohesive_energy_eV_per_atom": 5.44, "band_gap_eV": 3.42, "gap_is_direct": false, "least_direct_gap_eV": 3.46, "density_g_per_cm3": 6.74, "volume_Å3_per_atom": 18.38, "magnetic_order": "antiferromagnetic", "kind_of_order_is_decided_in_this_method": true, "net_moment_μB_per_formula_unit": 0.0, "dimensions_of_bonding": 3, "is_polar": false, "nearest_neighbours_Å": {"Gd–O": 2.36, "Rb–O": 2.94, "Cs–O": 3.07}, "neighbours": {"Cs": "6 O at 3.07 Å [distorted CsO₆ trigonal prism]", "Rb": "6 O at 2.94 Å [RbO₆ trigonal prism]", "Gd": "6 O at 2.36 Å [GdO₆ octahedron, angles 82 to 98°]", "O1": "3 Gd at 2.36 Å and 3 Rb at 2.94 Å", "O2": "3 Gd at 2.36 Å and 3 Cs at 3.07 Å"}, "shortest_distances_of_other_pairs_Å": {"Cs–Cs": 3.56, "Rb–Rb": 3.56, "Gd–Gd": 3.56, "Rb–Gd": 3.85}, "lowest_mixture_of_other_formulas": [{"formula": "CsGdO2", "space_group": "P6_3/mmc", "share_of_atoms": 0.5, "formation_energy_eV_per_atom": -2.81, "structure_is_from": "the Materials Project"}, {"formula": "RbGdO2", "space_group": "R-3m", "share_of_atoms": 0.5, "formation_energy_eV_per_atom": -2.863, "structure_is_from": "the Materials Project"}], "energy_above_that_mixture_meV_per_atom": 1}, "structure": {"cell": {"a": 3.565, "c": 13.366}, "sites": [["Cs", "1a", 0, 0, 0], ["Rb", "1d", "1/3", "2/3", 0.5], ["Gd", "2i", "2/3", "1/3", 0.2569], ["O", "2g", 0, 0, 0.3433], ["O", "2h", "1/3", "2/3", 0.1709]], "relaxed_in": "r²SCAN", "before_relaxation": {"source": "a calculated one from the Open Quantum Materials Database", "space_group": "P-6m2", "cell": {"a": 3.54, "c": 13.222}, "sites": [["Cs", "1a", 0, 0, 0], ["Rb", "1d", "1/3", "2/3", 0.5], ["Gd", "2i", "2/3", "1/3", 0.2568], ["O", "2g", 0, 0, 0.344], ["O", "2h", "1/3", "2/3", 0.1698]]}}, "notes_on_the_results": {"notes": ["Through its 6 O, Gd shares edges with 6 Gd. That count leaves out Cs and Rb."]}, "run_times": {"relaxation_and_ground_state": ["The learned potential PET-OMat, first guess at the structure, which DFT may not use (8 atoms): 8 s on 4 vCPUs (Intel Xeon).", "r²SCAN single point, 12 runs (spin-polarised): from 7 s (8 atoms, 98 k-points, light settings) to 19 s (16 atoms, 48 k-points, light settings) on 4 vCPUs, summing to 2.4 min.", "r²SCAN single point, 4 runs (spin-polarised): from 13 s (32 atoms, 24 k-points, light settings) to 37 s (16 atoms, 288 k-points) on 16 vCPUs, summing to 90 s.", "r²SCAN relaxation (8 atoms, 98 k-points, spin-polarised, 5 steps): 17 s on 4 vCPUs (Intel Xeon).", "r²SCAN single point with band energies, 2 runs (16 atoms, 288 k-points, spin-polarised): 29 s (bands at 32 k-points) and 47 s (bands at 61 k-points) on 16 vCPUs (Intel Xeon).", "Together these used 55 vCPU-minutes."]}}